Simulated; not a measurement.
{"formula": "Fe2AsS3", "space_group": "Pm", "property": "band gap", "method": {"name": "HSE06, without phonons or spin–orbit coupling", "program": "dft", "known_error": "In our tests on 44 magnetic insulators of 3d metals, HSE06 missed the measured gap, mostly an edge of absorption, by 0.7 eV on average, and was usually too wide."}, "notes": ["Whether the gap is direct is judged in the zone of the magnetic cell, which is twice as large as the crystal's primitive cell and folds its bands.", "HSE06 can open a false gap in a magnetic chalcogenide, pnictide or intermetallic compound of V, Cr, Fe, Co or Ni that is really a metal, or make a real gap far too wide: in one of our tests three times the measured one.", "The remaining notes are on the crystal's structure and ground state.", "Without a U, r²SCAN can turn an insulating sulfide or selenide with moments into a metal, as r²SCAN did GaV₄S₈ in our tests, though most such metals had no gap in HSE06 either.", "r²SCAN can give a metal moments that are too large, or that the real one lacks, and can choose the wrong order."], "values": {"band_gap_eV": 0.07, "gap_type": "direct", "least_direct_gap_eV": 0.07}, "structure": {"cell": {"a": 4.624, "b": 3.323, "c": 5.554, "beta": 91.87}, "sites": [["Fe", "1a", 0, 0, 0], ["Fe", "1b", 0.4836, 0.5, 0.5127], ["As", "1a", 0.7996, 0, 0.3737], ["S", "1a", 0.1857, 0, 0.637], ["S", "1b", 0.2902, 0.5, 0.1315], ["S", "1b", 0.6986, 0.5, 0.8805]], "relaxed_in": "r²SCAN", "starting_structure": "a calculated one from the Materials Project"}, "ground_state": {"method": "r²SCAN", "program": "dft", "energy_above_hull_meV_per_atom": 45, "band_gap_eV": 0.0, "magnetic_order": "antiferromagnetic"}, "run_times": {"this_property": ["HSE06 single point with band energies, 3 runs (12 atoms, 96 k-points, spin-polarised): from 88 s (bands at 6 k-points) to 1.9 min (bands at 5 k-points) on 16 vCPUs (AMD EPYC), summing to 5.1 min.", "PBEsol+U single point, 6 runs (12 atoms, 18 k-points, spin-polarised): 6 to 35 s each on 4 vCPUs, summing to 1.7 min.", "PBEsol+U search for the lowest filling of the orbitals (12 atoms, 18 k-points, spin-polarised, light settings): 2.7 min on 4 vCPUs (Intel Xeon 6975P-C).", "HSE06 single point with band energies (12 atoms, 96 k-points, bands at 6 k-points, spin-polarised): 6.0 min on 16 vCPUs (AMD EPYC).", "Together these used 3.3 vCPU-hours."]}}